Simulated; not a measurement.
{"formula": "Lu6Ge4O17", "space_group": "P2/c", "property": "pair of antisites", "of": {"defect": "Ge and Lu on each other's sites", "charge": 0}, "method": {"name": "r²SCAN supercell, relaxed in a fixed cell", "program": "dft", "known_error": "It wasn't checked against measurement; in our tests larger cells changed it by up to 0.52 eV, and may change it by more where the two atoms aren't neighbours or leave their sites."}, "notes": ["Two nearby atoms of unlike elements, from among Ge and Lu, were exchanged in a supercell of 108 atoms that repeats every 12.0 Å, and all atoms were relaxed in the fixed cell.", "Only the neutral defect was calculated, though in a crystal with a gap a charged one may cost less.", "An element's sites are numbered in the order in which the structure lists them.", "The remaining notes are on the crystal's structure and ground state.", "The gap in r²SCAN is typically 20 to 30% too narrow, by our tests."], "values": {"energy_to_exchange_two_nearby_atoms_eV": 2.91}, "structure": {"cell": {"a": 10.89, "b": 6.868, "c": 10.528, "beta": 111.58}, "sites": [["Lu", "4g", 0.073, 0.1617, 0.4266], ["Lu", "4g", 0.3304, 0.4053, 0.6946], ["Lu", "4g", 0.4515, 0.2533, 0.0256], ["Ge", "4g", 0.117, 0.3613, 0.8967], ["Ge", "4g", 0.2764, 0.0761, 0.229], ["O", "2e", 0, 0.5296, 0.25], ["O", "4g", 0.0549, 0.1558, 0.9488], ["O", "4g", 0.1286, 0.1426, 0.2482], ["O", "4g", 0.1461, 0.4477, 0.5128], ["O", "4g", 0.2573, 0.1122, 0.6119], ["O", "4g", 0.2597, 0.3239, 0.8623], ["O", "4g", 0.344, 0.2764, 0.1722], ["O", "4g", 0.4005, 0.0222, 0.3872], ["O", "4g", 0.4855, 0.4229, 0.6126]], "relaxed_in": "r²SCAN", "starting_structure": "a measured one from the Crystallography Open Database"}, "ground_state": {"method": "r²SCAN", "program": "dft", "energy_above_hull_meV_per_atom": 14, "magnetic_order": "none"}, "notes_on_the_results": {"notes": ["The cheapest pair is Ge1–Lu2 (3.70 Å), whose exchange takes 2.91 eV.", "The mean distance to the atoms that were nearest to each site goes from 1.75 to 2.08 Å with Lu on Ge1's site (4 O, which end at 2.01 to 2.18 Å) and from 2.22 to 2.08 Å with Ge on Lu2's site (6 O, which end at 1.76 to 3.09 Å). Those atoms are each site's nearest before the swap, and needn't be so afterwards. The distances that shorten by 0.4 Å or more, to under 3.6 Å, are 1 Ge–O from 2.24 to 1.76 Å, 1 Lu–O from 3.10 to 2.60 Å, 1 Ge–O from 4.09 to 3.59 Å, 1 O–O from 3.27 to 2.84 Å, 1 O–O from 3.71 to 2.88 Å, 2 O–O from 3.49 to 3.03 Å and 1 more, which may include new bonds. One O atom moves by 0.8 Å.", "The crystal's gap in r²SCAN is 4.14 eV, and the swap leaves no level deep in it, and no free electrons or holes.", "A learned potential (PET-OMat) gave DFT its first guesses, and found no other low minimum by pushing the atoms around this pair, leaving aside any in which it goes back. Also relaxed: Ge2–Lu3 (3.56 Å), 0.07 eV higher; Ge2–Lu3 (3.36 Å) from a pushed guess, 0.32 eV higher; Ge2–Lu3 (3.36 Å) from its first guess, 0.45 eV higher; Ge2–Lu3 (3.76 Å), 0.48 eV higher; Ge2–Lu2 (3.40 Å), 0.49 eV higher; Ge1–Lu2 (3.53 Å), 0.49 eV higher; Ge1–Lu3 (3.47 Å), 0.57 eV higher; Ge1–Lu1 (3.53 Å), 0.65 eV higher; Ge2–Lu2 (3.65 Å), 0.67 eV higher; Ge1–Lu1 (3.65 Å), 0.74 eV higher; Ge1–Lu1 (3.34 Å), 0.77 eV higher; Ge2–Lu1 (3.59 Å), 0.81 eV higher; and 1 more."]}, "run_times": {"this_property": ["The learned potential PET-OMat, relaxations of a supercell with an antisite pair (108 atoms, 13 defect positions): 3.3 min on 16 vCPUs (AMD EPYC).", "r²SCAN relaxation in a fixed cell, 15 runs (108 atoms, 4 k-points): from 32 s (5 steps) to 66 s (6 steps) on 16 vCPUs (AMD EPYC), summing to 13 min.", "r²SCAN single point, 31 runs: from 19 s (54 atoms, 32 k-points) to 1.7 min (108 atoms, 16 k-points) on 16 vCPUs (AMD EPYC), summing to 29 min.", "r²SCAN single point (54 atoms, 8 k-points): 34 s on 4 vCPUs (AMD EPYC).", "Together these used 12 vCPU-hours.", "Its runs, timed or not, include those on the perfect crystal."]}}